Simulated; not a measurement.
{"formula": "RaPb3Cl8", "space_group": "Pm-3m", "property": "band gap", "method": {"name": "HSE06, without phonons or spin–orbit coupling, but for the values that name the coupling", "program": "dft", "known_error": "In our tests on ten halides of Tl or Pb, HSE06 without spin–orbit coupling missed the measured gap by 0.3 eV on average, either way."}, "notes": ["The change that spin–orbit coupling makes to the gap is from HSE06 made self-consistent with it.", "In our tests on five halides of Tl or Pb, HSE06's gap with the coupling was 0.4 to 1.0 eV narrower than the measured one.", "The remaining notes are on the crystal's structure and ground state.", "Nearly all the compounds of Ra from which the hull is built are copies of like elements' compounds, so a missing competing phase is likelier than usual."], "values": {"band_gap_eV": 4.28, "gap_type": "indirect", "valence_top_at": "R", "conduction_bottom_at": "X", "least_direct_gap_eV": 4.77, "least_direct_gap_at": "X", "band_gap_with_spin_orbit_eV": 3.73, "least_direct_gap_with_spin_orbit_eV": 4.19}, "structure": {"cell": {"a": 7.089}, "sites": [["Ra", "1a", 0, 0, 0], ["Pb", "3c", 0, 0.5, 0.5], ["Cl", "8g", 0.2582, 0.2582, 0.2582]], "relaxed_in": "r²SCAN+rVV10", "starting_structure": "a guess, made by putting other elements into another crystal's structure, with its cell estimated from like compounds, by learned potentials and a fit to DFT's volumes"}, "ground_state": {"method": "r²SCAN+rVV10", "program": "dft", "energy_above_hull_meV_per_atom": 44, "band_gap_eV": 3.66, "band_gap_with_spin_orbit_eV": 3.13, "magnetic_order": "none"}, "run_times": {"this_property": ["HSE06 single point with band energies, 2 runs (12 atoms, 3×3×3 k-mesh): 8 s (bands at 3 k-points) and 15 s (bands at 2 k-points) on 16 vCPUs.", "HSE06+SOC single point with band energies (12 atoms, 3×3×3 k-mesh, bands at 2 k-points): 2.9 min on 32 vCPUs (AMD EPYC).", "Together these used 99 vCPU-minutes."]}}